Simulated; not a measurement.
{"material": "amorphous Ti₅₅La₂₇Nb₁₈", "nominal_atomic_percent": {"La": 27.0, "Nb": 18.0, "Ti": 55.0}, "how_its_cells_were_made": "The learned potential PET-MAD-S 1.6 cooled 6 melts of about 100 atoms (starting temperature 1400 to 1600 K) at 11 to 13 K/ps, with its pressure corrected to DFT's, to 45% of their starting temperature, and then to 300 K in a few ps. VASP, in r²SCAN at one k-point, without spin, then relaxed each glass's atoms and volume at 0 K. So fast a quench leaves more disorder than a real glass has, and the composition may really crystallise or unmix.", "caution": "Some of these results are doubtful; see the notes after them.", "cell": "Number 3 of 6. One cell's values scatter about the glass's.", "atoms_in_the_cell": {"La": 26, "Nb": 18, "Ti": 54}, "structure": {"method": "A learned potential's quench, relaxed in r²SCAN by VASP.", "cubic_cell_side_angstrom": 13.053, "positions_angstrom": {"La": [[8.43, 10.35, 6.34], [11.68, 8.73, 5.62], [5.45, 11.16, 10.08], [9.58, 6.39, 3.43], [11.25, 0.65, 2.44], [8.47, 8.87, 9.73], [5.33, 8.53, 12.98], [5.23, 8.8, 7.03], [0.11, 10.78, 0.85], [5.62, 6.94, 9.89], [12.19, 7.53, 1.12], [9.1, 8.86, 0.0], [8.17, 7.0, 6.49], [3.25, 10.89, 5.32], [10.35, 2.17, 8.12], [5.18, 4.77, 7.05], [6.67, 8.71, 3.67], [6.17, 12.08, 3.3], [8.77, 12.45, 9.15], [7.49, 11.95, 12.99], [7.29, 2.75, 8.09], [9.97, 10.61, 3.1], [8.9, 0.79, 5.02], [10.7, 12.16, 11.93], [3.33, 11.2, 12.59], [5.38, 13.0, 6.92]], "Nb": [[9.97, 5.56, 0.45], [6.96, 3.83, 10.6], [8.52, 4.0, 5.54], [11.22, 7.2, 8.56], [0.57, 0.54, 11.75], [12.25, 9.05, 11.17], [12.28, 4.51, 12.4], [0.3, 6.07, 7.61], [11.02, 11.78, 6.42], [10.68, 6.7, 11.07], [7.89, 6.16, 11.75], [6.54, 5.17, 3.92], [2.89, 5.85, 11.58], [4.03, 7.04, 4.83], [11.09, 3.23, 4.52], [2.68, 11.52, 2.67], [0.66, 11.11, 10.22], [5.64, 1.25, 9.98]], "Ti": [[10.32, 2.77, 0.56], [1.98, 4.4, 8.85], [2.77, 9.98, 8.42], [2.18, 8.71, 10.96], [12.26, 12.87, 8.66], [11.26, 10.23, 8.68], [3.34, 3.02, 0.1], [12.0, 4.45, 9.42], [1.11, 1.11, 3.9], [3.48, 2.03, 8.43], [5.8, 1.81, 12.48], [0.58, 8.68, 8.8], [8.38, 1.57, 11.68], [4.17, 3.71, 10.47], [12.04, 4.52, 2.21], [4.55, 0.76, 1.39], [8.58, 3.41, 2.9], [12.25, 0.9, 5.78], [4.09, 6.11, 1.9], [6.15, 2.55, 4.44], [2.7, 2.63, 5.85], [0.52, 6.48, 10.7], [2.23, 5.35, 6.15], [1.1, 9.25, 3.39], [7.79, 3.8, 0.27], [8.98, 5.52, 9.04], [12.4, 5.73, 4.9], [3.9, 4.47, 4.16], [5.61, 3.35, 1.93], [2.15, 7.84, 0.72], [1.77, 8.22, 6.13], [6.92, 6.21, 1.49], [9.72, 3.88, 11.11], [3.79, 0.83, 4.07], [2.78, 7.07, 8.63], [5.31, 5.19, 12.66], [3.67, 8.81, 2.77], [0.79, 3.81, 4.16], [0.13, 3.3, 6.87], [2.66, 12.57, 9.06], [0.38, 2.53, 0.9], [1.41, 3.39, 11.31], [10.68, 4.94, 6.82], [1.67, 0.29, 6.65], [3.2, 1.0, 11.31], [1.93, 0.48, 1.14], [0.21, 11.69, 4.35], [2.68, 2.82, 2.57], [11.74, 2.06, 10.92], [1.75, 6.53, 3.4], [0.47, 10.88, 7.05], [1.64, 5.0, 0.99], [0.95, 1.69, 9.17], [7.72, 1.37, 1.47]]}}, "density": {"method": "The volume that VASP's r²SCAN gave after the learned potential's quench.", "known_error": "Against 31 measured amorphous metals it was 3% high on average, and its root-mean-square error in a change was 9%.", "g_per_cm3": 5.88}, "resistivity": {"method": "Calculated by the Kubo–Greenwood formula, in r²SCAN without spin, by our plane-wave PAW DFT code, at 500 eV on a shifted 3×3×3 mesh. The formula's delta function is broadened to a half-width of 0.1 eV at 1/e of its height. The conductivity is averaged over the axes. The structure is VASP's relaxed one, with no thermal motion, so the temperature enters only by the Fermi function. Spin–orbit coupling, localisation beyond the cell, and a real sample's impurities, voids and surfaces are left out.", "known_error": "It narrowly missed our bar on 93 measured amorphous metals with under 40% of Mn, Fe and Co. It was about 10% low on average, and the root-mean-square error of the logarithm was 26% (32% among films), against 53% for one constant. By a split made afterwards, the 71 that are based on transition metals give 21% against 28%, with 83% of clearly different pairs in the right order, where our bar is 85%. All ten that measure over 300 µΩ cm came out at 0.4 to 0.7 of that. Only one of the 93 held nitrogen, and none was a boride or phosphide of an early transition metal.", "cautions": ["Some of these results are doubtful; see the notes after them."], "at_300_k_microohm_cm": 148.0, "at_other_broadenings_microohm_cm": {"0.05 eV": 152.0, "0.2 eV": 143.0, "0.4 eV": 137.0}, "notes_on_the_results": {"cautions": ["In this cell, the program found no broadening at which the conductivity is level at 300 K.", "Among the checked alloys that were calculated at 100 to 200 µΩ cm, one constant did as well as this method (22%), so a small difference from another such alloy may not be real."]}}, "density_of_states": {"method": "Our sums over the same levels, in r²SCAN without spin, by our plane-wave PAW DFT code, each broadened by exp(−x²/s²) with s = 0.15 eV, and counting both spins.", "known_error": "It wasn't checked against measurements. A measured Sommerfeld coefficient is larger than the bare one, by the electrons' coupling to vibrations and spins.", "at_the_fermi_level_per_ev_and_atom": 1.3}, "notes_on_the_results": {"caution": ["Some or all of this alloy's cells have partly unmixed, into domains about as wide as a cell. So the values can depend on the cell's size, and needn't be a uniform glass's."]}, "run_times": ["r²SCAN ground state and Kubo–Greenwood sums in our DFT code (98 atoms): 550 s on 16 vCPUs (AMD EPYC)."]}